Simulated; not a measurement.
{"property": "formation energy and charge levels of a defect in a 2D semiconductor or insulator", "host": "monolayer phosphorene (black phosphorus)", "formula": "P", "defect": "Se on a site of P beside a vacancy on a site of P across the layer", "symbol": "Se_P–v_P(across)", "series": ["Atoms on a site of P, beside a vacancy on a site of P across the layer, in monolayer phosphorene, with what is put in changing", "Monolayers with Se on the site of an atom beside a vacancy on the site of an atom across the layer, with the host changing"], "method": "Plane-wave PAW DFT in our DFT code, on a free-standing monolayer that repeats only in its plane, with no symmetry and no vibrations. r²SCAN+rVV10 made 94 rough relaxations in a cell of 48 sites at one k-point, from different sites, remade bonds, random moves and net spins, and from the lowest neutral shapes among 120 relaxations in a learned potential. The search had no starts from the learned potential PET-MAD. In 3,051 other cases its starts gave a neutral form over 0.1 eV (4% of a typical gap) below the other first starts' in 1.0%, and such a form of another defect in 2.4%. That test covered only neutral states. r²SCAN+rVV10 relaxed the lowest few at each charge in the main cell of 144 sites at Γ, and HSE06, which has no dispersion here, relaxed the lowest few of those, and each charge's shape at the next. r²SCAN+rVV10 also tried HSE06's lowest. rev-vdW-DF2 relaxed only r²SCAN+rVV10's lowest, or failing that HSE06's. Each of these three functionals has its own lattice, which is held. Forces were brought under 0.025 eV/Å. The charges from −2 to +2 were tried. The screened hybrid is a single point on HSE06's structure. It is r²SCAN with a share of exact exchange that follows the sheet's calculated screening, from 7% at short range to 100% at long range. Spin–orbit coupling is only in the values that name it, which are single points with any moment along the normal. Each listed charge's lowest state in the main cell was tested by our DFT code's search for lower electronic states. A charged cell is corrected to a lone defect by our own form of the dielectric-slab correction (after Komsa and others, Phys. Rev. X 4, 031044), with r²SCAN+rVV10's static polarisabilities and the far atoms' potentials.", "lab_check_and_known_error": "This kind missed its lab check for levels, sites and ionisation energies, and passed it for the type of doping. The levels were measured by tunnelling in Mo and W dichalcogenides on substrates, while these sheets are free, and are themselves uncertain by 0.1 to 0.35 eV. With spin–orbit shifts added, HSE06's one-electron levels missed 21 measured depths by 0.30 eV on average (14% of the gap, against a mark of 10%), mostly by being shallower, and ordered 87% of clearly different pairs rightly. Its charge transition levels missed 12 by 0.29 eV (15%), the screened hybrid's by 0.27 (14%), and both ordered only 55% rightly. HSE06 had the measured type of doping in 24 of 26 cases, and the site, shape or spin in 10 of 14, some of them measured on thicker crystals, and two hosts' ionisation energies missed by 3% on average. Before doubtful measurements were set aside those were 25 of 29, 10 of 15 and, for three hosts, 6%. No formation energy was checked against a measurement. In r²SCAN+rVV10, and mostly in Mo and W dichalcogenides, a cell about twice as large moved formation energies and levels by 0.02 eV on average (under 1% of the mean energy or gap), though a shallow carrier's can move by 0.2. In that functional VASP repeated 49 formation energies to 0.02 eV on average (0.7% of their mean size), and 99 levels to under 0.01 eV (0.3% of the gap). In 59 cases from across this kind, a search with three times the starts found an HSE06 state that was over 0.1 eV lower (4% of a typical gap) at 10 of 195 charges, by up to 0.85 eV, though at none in a Mo or W dichalcogenide.", "definitions": "A defect counts as named while its guests stay near their sites and no other atom leaves its own by most of a bond. Other defects of the same atoms, such as swaps, weren't searched in full. Charge transition levels are thermodynamic, between the lowest shapes and spins found at each charge, and include the weakly screened energy of charging a sheet in vacuum. Of the band gaps, only the screened hybrid's and G₀W₀'s have that energy too, so a level just beyond another method's edge (a negative depth) can be inside a free sheet's gap. The screened hybrid's depths can be a few tenths of an eV too large, as its gap is mostly wider than G₀W₀'s and lacks spin–orbit coupling. A substrate or a dielectric would narrow the gap, and make donors and acceptors shallower. A carrier spreads over the cell if its mean weight on the outer half of the atoms is over 60% of that on all. A charge that is only such a carrier isn't counted, and a method that doesn't hold a charge has no value for its levels. A defect that is positive at mid-gap acts as a donor, and one that is negative as an acceptor, while a neutral one may still be a deep trap. There two charges are given where a level lies within 0.1 eV, and a neutral defect's spread carrier counts as given up. The screening length is 2π times the in-plane polarisability. One-electron levels are Kohn–Sham eigenvalues above that method's valence band, aligned by the far atoms with no charge correction. They're among the ten bands on either side of the last filled one, less those that spread over the cell. Without spin or spin–orbit coupling each holds two electrons. HSE06's solid reservoirs have r²SCAN+rVV10's cells, which are scaled to its own minimum unless they hold layers, chains or molecules. In a limit that is rich in one of the host's elements, the monolayer sets the other's, and no further compound is considered. A method in which the monolayer is unstable against its elements has no such limits. Heights count from the bent sheet, and nearest atoms are in Å from the defect's middle, with z along the normal. Moments are Hirshfeld's. A small v is a vacancy.", "notes": ["Se_P–v_P(across)(0) is counted, in r²SCAN+rVV10 and the runs that start from it, with a net spin of 2 μB and another shape. There: One Se lies 0.18 Å inwards from a site of P, with 2 P at 2.29 Å. A site of P is empty, and around it P–P is 3.24 Å, against 3.29 Å in the perfect sheet. The two sites are 2.25 Å apart.", "Se_P–v_P(across)(0) has another spin within 0.05 eV in HSE06, so its spin is undecided.", "In HSE06 the level to the charge +2 lies well inside the valence band, and isn't listed.", "In HSE06 the level to the charge -2 lies well inside the conduction band, and isn't listed.", "In the screened hybrid the charge +1 is stable over less than 0.15 eV, which is within the method's error."], "host_values": {"lattice_constants_Å": {"HSE06": [3.284, 4.583], "r²SCAN+rVV10": [3.288, 4.587], "rev-vdW-DF2": [3.309, 4.541]}, "bonds_in_HSE06_Å": {"P–P": [2.2, 2.23]}, "band_gap_eV": {"HSE06": 1.6, "screened hybrid": 2.15, "r²SCAN+rVV10": 1.03, "rev-vdW-DF2": 0.78, "r²SCAN+rVV10 with spin–orbit coupling": 1.03, "G₀W₀ from r²SCAN, on HSE06's structure": 2.18}, "valence_band_from_the_vacuum_eV": {"HSE06": -5.46, "screened hybrid": -5.76, "r²SCAN+rVV10": -5.2, "rev-vdW-DF2": -5.16, "r²SCAN+rVV10 with spin–orbit coupling": -5.2}, "static_screening_length_in_r²SCAN+rVV10_Å": 32.4}, "formation_energy_when_neutral_eV": {"caution": "Some of these results are doubtful; see the notes after them.", "from solid Se (P3_121) and black P": {"HSE06": 1.98, "r²SCAN+rVV10": 1.84, "rev-vdW-DF2": 1.74}, "with P from the monolayer itself": {"HSE06": 2.0, "r²SCAN+rVV10": 2.03, "rev-vdW-DF2": 1.94}, "notes_on_the_results": {"caution": ["At the charge 0, r²SCAN+rVV10 has another shape or spin than HSE06, and rev-vdW-DF2 starts from that."]}}, "energy_to_part_it_into_its_two_neutral_defects_eV": {"HSE06": 0.89, "r²SCAN+rVV10": 0.86, "rev-vdW-DF2": 0.72}, "charge_with_the_Fermi_level_at_mid_gap": {"HSE06": "0", "screened hybrid": "0", "r²SCAN+rVV10": "0", "rev-vdW-DF2": "0 or -1"}, "charges_stable_within_the_gap": {"HSE06": [0, -1], "screened hybrid": [1, 0, -1]}, "charge_transition_levels": [{"transition": "(+1/0)", "caution": "Some of these results are doubtful; see the notes after them.", "from_the_vacuum_eV": {"HSE06": -5.63, "screened hybrid": -5.64, "r²SCAN+rVV10": -5.65, "rev-vdW-DF2": -5.57, "r²SCAN+rVV10 with spin–orbit coupling": -5.65}, "above_the_valence_band_eV": {"HSE06": -0.17, "screened hybrid": 0.12, "r²SCAN+rVV10": -0.45, "rev-vdW-DF2": -0.42, "r²SCAN+rVV10 with spin–orbit coupling": -0.46}, "below_the_conduction_band_eV": {"HSE06": 1.77, "screened hybrid": 2.03, "r²SCAN+rVV10": 1.49, "rev-vdW-DF2": 1.2, "r²SCAN+rVV10 with spin–orbit coupling": 1.49}, "notes_on_the_results": {"caution": ["At the charge 0, r²SCAN+rVV10 has another shape or spin than HSE06, and rev-vdW-DF2 starts from that. At the charge +1 the carrier is lower when spread over the cell in r²SCAN+rVV10, where a higher state that holds it is counted."]}}, {"transition": "(0/-1)", "caution": "Some of these results are doubtful; see the notes after them.", "from_the_vacuum_eV": {"HSE06": -4.48, "screened hybrid": -4.57, "r²SCAN+rVV10": -4.55, "rev-vdW-DF2": -4.69, "r²SCAN+rVV10 with spin–orbit coupling": -4.55}, "above_the_valence_band_eV": {"HSE06": 0.98, "screened hybrid": 1.19, "r²SCAN+rVV10": 0.64, "rev-vdW-DF2": 0.47, "r²SCAN+rVV10 with spin–orbit coupling": 0.64}, "below_the_conduction_band_eV": {"HSE06": 0.61, "screened hybrid": 0.96, "r²SCAN+rVV10": 0.39, "rev-vdW-DF2": 0.31, "r²SCAN+rVV10 with spin–orbit coupling": 0.39}, "notes_on_the_results": {"caution": ["At the charge 0, r²SCAN+rVV10 has another shape or spin than HSE06, and rev-vdW-DF2 starts from that."]}}], "agreement_of_the_methods": "HSE06, r²SCAN+rVV10 and rev-vdW-DF2 agree on the sign of the formation energy from the elements, and span 0.24 eV, or 12% of the largest. HSE06, screened hybrid, r²SCAN+rVV10 and rev-vdW-DF2 agree on its charge at mid-gap, though a level lies close to there. From the vacuum, the 4 functionals' (+1/0) levels span 0.08 eV, or 5% of HSE06's gap. From the vacuum, the 4 functionals' (0/-1) levels span 0.21 eV, or 13% of HSE06's gap.", "states": [{"charge": 1, "method": "HSE06", "net_spin_μB": 1, "structure": "One Se lies 0.23 Å inwards and 0.05 Å sideways from a site of P, with 2 P at 2.29 Å. A site of P is empty, and around it P–P is 3.54 Å, against 3.28 Å in the perfect sheet. The two sites are 2.24 Å apart. Of the host's atoms, these have drawn together: P–P from 3.50 to 2.20 Å. The sheet bends by 0.4 Å across the cell.", "largest_moments_μB": ["P 0.56", "P 0.06", "P 0.06", "Se 0.06"], "Bader_charges_e": ["Se -0.29"], "one_electron_levels_in_the_gap_eV": {"HSE06": ["1.06: up, empty, 99% on P", "1.54: up, empty, 99% on P", "0.71: down, empty, 94% on P, 6% on Se", "1.07: down, empty, 99% on P", "1.54: down, empty, 99% on P"], "r²SCAN+rVV10 with spin–orbit coupling": ["0.30: empty", "0.54 (×2): empty"]}, "charge_correction_eV": 0.61, "nearest_atoms": ["Se -0.02 0.40 0.88", "P 1.56 -1.84 -1.02", "P 1.69 1.88 1.17", "P -1.70 1.93 1.19", "P -1.96 -2.18 -0.92", "P 3.25 -0.43 -1.00", "P -3.23 -0.35 -0.98", "P 3.29 0.36 1.10", "P -3.31 0.41 1.13", "P -1.67 2.73 -0.89", "P 1.65 2.70 -0.90"], "next_states_found": [{"higher_by_eV": {"HSE06": 0.27}, "net_spin_μB": 1, "structure": "One P lies 0.47 Å inwards and 0.87 Å sideways from a site of P, with 2 P at 2.20 and 2.33 Å and 1 Se at 2.42 Å. One Se lies 0.22 Å outwards and 0.12 Å sideways from a site of P, with 3 P at 2.33 (×2) and 2.42 Å. A site of P is empty, and around it P–P is 3.93 Å, against 3.50 Å in the perfect sheet. The sheet bends by 0.3 Å across the cell."}, {"higher_by_eV": {"HSE06": 0.69}, "net_spin_μB": 1, "structure": "One Se lies 1.04 Å inwards and 0.43 Å sideways from a site of P, with 2 P at 2.29 Å. From it, that site's other neighbours are 1 P at 3.28 Å. A site of P is empty, and around it P–P is 3.59 Å, against 3.28 Å in the perfect sheet. The two sites are 2.24 Å apart. Of the host's atoms, these have drawn together: P–P from 3.50 to 2.21 Å and P–P from 3.50 to 2.22 Å. The sheet bends by 0.6 Å across the cell."}]}, {"charge": 0, "method": "HSE06", "net_spin_μB": 0, "structure": "One Se lies 0.28 Å outwards and 0.21 Å sideways from a site of P, with 2 P at 2.28 Å. A site of P is empty, and around it P–P is 2.60 Å, against 3.28 Å in the perfect sheet. The two sites are 2.24 Å apart. The sheet bends by 0.3 Å across the cell.", "Bader_charges_e": ["Se -0.30"], "one_electron_levels_in_the_gap_eV": {"HSE06": ["1.15: empty, 99% on P"], "r²SCAN+rVV10 with spin–orbit coupling": ["0.36: empty", "0.72: empty"]}, "nearest_atoms": ["Se 0.00 0.52 1.52", "P 1.30 -2.10 -0.91", "P -1.30 -2.11 -0.91", "P 1.75 1.97 1.41", "P -1.75 1.97 1.41", "P -2.94 -0.48 -0.84", "P 2.94 -0.48 -0.84", "P 3.21 0.31 1.24", "P -3.21 0.31 1.24", "P 1.62 2.58 -0.73", "P -1.62 2.59 -0.73"], "next_states_found": [{"higher_by_eV": {"HSE06": 0.01}, "net_spin_μB": 2, "structure": "One Se lies 0.20 Å inwards from a site of P, with 2 P at 2.28 Å. A site of P is empty, and around it P–P is 3.27 Å, against 3.28 Å in the perfect sheet. The two sites are 2.24 Å apart."}, {"higher_by_eV": {"HSE06": 0.09}, "net_spin_μB": 0, "structure": "One Se lies 0.68 Å inwards and 0.42 Å sideways from a site of P, with 4 P at 2.44 (×2) and 2.55 (×2) Å. A site of P is empty, and around it P–P is 3.08 Å, against 3.28 Å in the perfect sheet. The two sites are 2.24 Å apart. The sheet bends by 0.3 Å across the cell."}]}, {"charge": -1, "method": "HSE06", "net_spin_μB": 1, "structure": "One Se lies 1.03 Å inwards and 0.41 Å sideways from a site of P, with 4 P at 2.53 Å. A site of P is empty, and around it P–P is 3.17 Å, against 3.28 Å in the perfect sheet. The two sites are 2.24 Å apart. The sheet bends by 0.2 Å across the cell.", "largest_moments_μB": ["P 0.15", "P 0.15", "P 0.15", "P 0.15"], "Bader_charges_e": ["Se -0.06"], "one_electron_levels_in_the_gap_eV": {"HSE06": ["0.01: up, filled, 100% on P", "0.44: up, filled, 93% on P, 7% on Se", "0.02: down, filled, 100% on P", "0.18: down, filled, 94% on P, 6% on Se", "1.08: down, empty, 92% on P, 8% on Se"], "r²SCAN+rVV10 with spin–orbit coupling": ["0.02 (×2): filled", "0.31: filled", "0.65: empty"]}, "charge_correction_eV": 0.61, "nearest_atoms": ["Se 0.00 0.00 -0.02", "P 1.59 1.76 0.86", "P -1.59 -1.76 -0.89", "P -1.59 1.76 0.85", "P 1.59 -1.76 -0.89", "P 3.33 0.46 0.99", "P -3.33 -0.46 -1.03", "P -3.33 0.46 1.00", "P 3.33 -0.46 -1.03", "P -1.69 -2.68 1.12", "P 1.69 -2.68 1.12", "P 1.69 2.69 -1.15", "P -1.69 2.69 -1.16"], "next_states_found": [{"higher_by_eV": {"HSE06": 0.05}, "net_spin_μB": 1, "structure": "One Se lies 0.09 Å sideways from a site of P, with 2 P at 2.27 Å. A site of P is empty, and around it P–P is 3.17 Å, against 3.28 Å in the perfect sheet. The two sites are 2.24 Å apart. The sheet bends by 0.2 Å across the cell."}]}], "lowest_neutral_shapes_of_the_search": [{"method": "r²SCAN+rVV10, roughly, in the small cell", "above_the_lowest_eV": 0.0, "net_spin_μB": 0, "structure": "One Se lies 0.20 Å outwards and 0.14 Å sideways from a site of P, with 2 P at 2.29 Å. A site of P is empty, and around it P–P is 3.09 Å, against 3.29 Å in the perfect sheet. The two sites are 2.25 Å apart."}, {"method": "r²SCAN+rVV10, roughly, in the small cell", "above_the_lowest_eV": 0.1, "net_spin_μB": 2, "structure": "One Se lies 0.15 Å inwards from a site of P, with 2 P at 2.29 Å. A site of P is empty, and around it P–P is 3.35 Å, against 3.29 Å in the perfect sheet. The two sites are 2.26 Å apart."}, {"method": "r²SCAN+rVV10, roughly, in the small cell", "above_the_lowest_eV": 0.4, "net_spin_μB": 0, "structure": "One Se lies 0.67 Å inwards and 0.45 Å sideways from a site of P, with 4 P at 2.46 (×2) and 2.58 (×2) Å. A site of P is empty, and around it P–P is 3.14 Å, against 3.29 Å in the perfect sheet. The two sites are 2.26 Å apart."}, {"method": "r²SCAN+rVV10, roughly, in the small cell", "above_the_lowest_eV": 0.53, "net_spin_μB": 0, "structure": "One P lies 0.34 Å inwards and 0.92 Å sideways from a site of P, with 2 P at 2.19 and 2.31 Å and 1 Se at 2.49 Å. One Se lies 0.14 Å outwards and 0.16 Å sideways from a site of P, with 3 P at 2.33 (×2) and 2.49 Å. A site of P is empty, and around it P–P is 3.75 Å, against 3.51 Å in the perfect sheet. The sheet bends by 0.2 Å across the cell."}], "run_times": ["r²SCAN+rVV10 single point in our DFT code (48 atoms): 12 s on 4 vCPUs (AMD EPYC).", "r²SCAN+rVV10 rough relaxations of the search, up to eight in turn, in our DFT code, 19 runs (47 atoms): 42 to 981 s each on 4 vCPUs (AMD EPYC 9755).", "relaxations with a learned potential, and not DFT (47 atoms): 6 s on one shared H100.", "r²SCAN+rVV10 single point in our DFT code, 7 runs (143 to 144 atoms): 32 to 219 s each on 16 vCPUs (AMD EPYC, AMD EPYC 9755).", "r²SCAN+rVV10 relaxation in our DFT code, 13 runs (143 atoms): 185 to 926 s each on 16 vCPUs (AMD EPYC 9755).", "HSE06 single point in our DFT code (144 atoms): 13 s on one H200.", "HSE06 relaxation in our DFT code, 20 runs (143 atoms): 12 to 36 s each on one H100.", "HSE06 search for a lower electronic state in our DFT code, 7 runs (143 atoms): 26 to 51 s each on one H100.", "r²SCAN+rVV10 search for a lower electronic state in our DFT code, 7 runs (143 atoms): 249 to 899 s each on 16 vCPUs (AMD EPYC 9755, Intel Xeon 6975P-C).", "screened hybrid single point in our DFT code (144 atoms): 35 s on one H200.", "screened hybrid single point with a search for a lower electronic state in our DFT code, 5 runs (143 atoms): 44 to 89 s each on one H100.", "rev-vdW-DF2 single point in our DFT code (144 atoms): 20 s on 16 vCPUs (AMD EPYC).", "rev-vdW-DF2 relaxation with a search for a lower electronic state in our DFT code, 5 runs (143 atoms): 158 to 444 s each on 16 vCPUs (AMD EPYC 9755).", "r²SCAN+rVV10 spin–orbit single point in our DFT code (144 atoms): 10 s on one H100.", "r²SCAN+rVV10 spin–orbit single point with a search for a lower electronic state in our DFT code, 5 runs (143 atoms): 12 to 32 s each on one H100."]}